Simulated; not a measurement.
{"formula": "CeIn2", "space_group": "Imma", "property": "a calculation that gave no result", "of": {"calculation": "small strains"}, "method": {"name": "small strains, for the crystal as relaxed in r²SCAN", "program": "The DFT code for the ground state"}, "notes": ["The remaining notes are on the crystal's structure and ground state.", "r²SCAN leaves the 4f electron of trivalent Ce at the Fermi level, which can make an insulator a metal. A partly filled 4f shell has several states in r²SCAN, and a calculation can end in one that is up to 0.1 eV per atom above the lowest.", "r²SCAN can give a metal moments that are too large, or that the real one lacks, and can choose the wrong order."], "caution": "The crystal's structure or ground state is in some doubt; see the notes after the results.", "structure": {"cell": {"a": 4.76, "b": 7.655, "c": 9.144}, "sites": [["Ce", "4e", 0, 0.25, 0.0596], ["In", "8h", 0, 0.0514, 0.6591]], "relaxed_in": "r²SCAN", "starting_structure": "a calculated one from the Open Quantum Materials Database"}, "ground_state": {"method": "r²SCAN", "program": "dft", "energy_above_hull_meV_per_atom": 0, "magnetic_order": "ferromagnetic", "kind_of_order_is_decided_in_this_method": false}, "notes_on_the_results": {"notes": ["A strained cell's electrons did not reach self-consistency.", "The remaining notes are on the crystal's structure and ground state.", "Learned potentials relaxed some other structures of this formula and put them higher, and DFT didn't calculate them, so one may still be lower.", "The magnetic order is undecided, since the lowest states are too close to rank with confidence."]}, "run_times": {"this_calculation": ["r²SCAN relaxation in a fixed cell for the elastic constants, 2 runs (6 atoms, 14×14×14 k-mesh, spin-polarised): 14 min (3 steps) and 21 min (5 steps) on 16 vCPUs (AMD EPYC).", "r²SCAN relaxation in a fixed cell for the elastic constants, with its SCF unconverged, 10 runs (6 atoms, 14×14×14 k-mesh, spin-polarised): 9.4 to 31 min each on 16 vCPUs (AMD EPYC), summing to 2.6 h.", "Together these used 52 vCPU-hours."]}}